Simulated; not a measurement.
{"formula": "Mg5TiAu6", "space_group": "Immm", "property": "magnetic moments under pressure", "method": {"name": "r²SCAN, from cells of slightly less and more volume with the shape and atoms relaxed, at 0 K", "program": "dft", "known_error": "In our tests of r²SCAN on three strongly magnetic metals, the net moment's fall with pressure was within 12% of the measured one in two of them, but three times too small in YFe₂, and in 29 crystals whose d ln m/d ln V was 1 or more, another meta-GGA found no magnetic order in half, and typically differed by a factor of two in the rest."}, "notes": ["The values leave out spin–orbit coupling."], "caution": "The crystal's structure or ground state is in some doubt; see the notes after the results.", "values": {"log_moment_slope_with_log_volume": null, "hydrostatic_bulk_modulus_GPa": 96.7}, "structure": {"cell": {"a": 4.614, "b": 6.543, "c": 13.896}, "sites": [["Mg", "2a", 0, 0, 0], ["Mg", "4i", 0, 0, 0.3283], ["Mg", "4j", 0.5, 0, 0.1657], ["Ti", "2d", 0.5, 0, 0.5], ["Au", "4h", 0, 0.2323, 0.5], ["Au", "8l", 0, 0.2545, 0.1612]], "relaxed_in": "r²SCAN", "starting_structure": "a calculated one from the Alexandria database"}, "ground_state": {"method": "r²SCAN", "program": "dft", "energy_above_hull_meV_per_atom": 22, "magnetic_order": "ferromagnetic"}, "notes_on_the_results": {"notes": ["With 2% less and more volume (steps of 0.02 in ln V), and the shape and atoms relaxed, in the same magnetic order, the pressure changes by +2.04 and −1.83 GPa, which is a bulk modulus of 96.7 GPa. Each 1% of volume changes a by 0.31%, b by 0.37% and c by 0.32%.", "The moments are too weak for a slope, at 0.046 μB per atom. From the squeezed cell to the stretched one, the integral of the spin density's size is 0.039, 0.046 and 0.055 μB per atom.", "The remaining notes are on the crystal's structure and ground state.", "DFT often gives a metal weak moments that the real one lacks, so this one's may not be real."]}, "run_times": {"this_property": ["r²SCAN relaxation in a fixed cell, 8 runs (12 atoms, 432 k-points, spin-polarised): from 34 s (1 step) to 1.8 min (4 steps) on 16 vCPUs (Intel Xeon), summing to 8.3 min."]}}